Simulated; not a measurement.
{"material": "ZrO2 with Sn on 6.25% of the cation sites, stress-free", "series": ["ZrO2 with 2 X on cation sites, in a cell of 32 formula units, stress-free: the element X changes", "Fluorite oxides with 2 Sn on cation sites, in a cell of 32 formula units, stress-free: the host changes", "ZrO2 with n Sn on cation sites, in a cell of 32 formula units, stress-free: the number n changes"], "method": "Plane-wave PAW DFT in our DFT code, with static nuclei, in a neutral periodic cell of 32 formula units, Zr30Sn2O64. Structures were searched with the learned potential PET-MAD, which also proposed the steps, and relaxed on r²SCAN+rVV10's forces at the k-point (¼, ¼, ¼). Values in r²SCAN, PBEsol and LDA are each relaxed again in that functional, on its own lattice, and HSE06's are single points on the r²SCAN+rVV10 structures. Energies, gaps and charges are taken on four k-points that include Γ, after a search for lower electronic states, which also tries spin in the main method, and in the others if the gap is narrow. A gap is between the last filled and the first empty level there, a defect's included. The smooth cutoff is centred at 570 eV, or 510 eV in HSE06. The cell's edges are free and its angles held, but for the monoclinic phase's own. The polar phase's long axis is a, its polar and spacer layers alternate along b, and its polar axis is c. Space groups are those of the pure oxides. Each phase was tested for a plateau by relaxing its atoms further, towards 0.001 eV/Å, and then its cell if they moved, and any fall of over 0.5 meV per formula unit was kept. The cations are in one fixed quasi-random arrangement. Coordinations are Hoppe's effective ones, with their weighted bond lengths. The search for the tetragonal phase leans against forms in which Hf and Zr lose their eighth bond, and of two searches for a sevenfold phase, one that keeps it whole is preferred to one that half collapses. Two cells' levels are lined up by the mean electrostatic potential at their O atoms. There is no vibrational, surface or interface energy.", "known_errors": ["The checks against measurements give mean differences, for r²SCAN+rVV10 unless another method is named. Our marks were set beforehand. A value's is in brackets, and changes between compositions or stresses have to be within 50% of their size, with 80% going the right way.", "The polar phase's lattice constants, against measured ones of HfO2 with Ce, Y or Zr and of ZrO2: 0.6% off on 16 values (mark 1%). This met our marks.", "The HSE06 gap, against a film of Hf0.5Zr0.5O2: 6% too high on 1 value (mark 10%). This met our marks.", "The tetragonal phase's energy over the monoclinic's at 0 K, against the heats of that change in hot HfO2 and ZrO2: 28% too high on 2 values (mark 30%); the change is 98% off. This missed our marks.", "Whether the dopants with which one lab found a high remanent polarisation (Y, La, Sr, Ba, Nd, Sm and Er) favour polar over monoclinic HfO2, at 6.25%, more than those with a low one (Al, Ga, In, Mg, Co and Ni): 42 of 42 pairs go the right way. This met our marks. The order within either group wasn't tested.", "Which way HfO2's phases move with more Y, Sr, Ba, Mg or Ce, against experiment: 5 of 6 go the right way. This met our marks. The wrong one is Mg's.", "Other dopants weren't checked, nor the effects of vacancies or strain.", "VASP's r²SCAN+rVV10 differs by 6% on 23 energies (of 36 meV per formula unit on average).", "In undoped crystals, on 33 energies (of 47 meV per formula unit on average), the differences from the RPA are 6% for r²SCAN+rVV10, 33% for r²SCAN, 13% for PBEsol, 35% for LDA and 50% for HSE06.", "A doped cell's stress-free phases are searched twice, the second time harder. So a lower form may remain.", "Another quasi-random arrangement of the dopants changed 84 energies between phases by 24% on average, and 28 meV per formula unit at most."], "energy_over_the_polar_phase_meV_per_formula_unit": {"monoclinic (P2₁/c)": {"r²SCAN+rVV10": -29.9, "r²SCAN": -45.8, "PBEsol": -47.5, "LDA": -34.6, "HSE06": -57.7, "methods_agree_on_the_sign": "yes"}, "antipolar orthorhombic (Pbca)": {"r²SCAN+rVV10": -12.5, "r²SCAN": -7.5, "PBEsol": -9.9, "LDA": -12.6, "HSE06": -4.2, "methods_agree_on_the_sign": "yes"}, "tetragonal (P4₂/nmc)": {"r²SCAN+rVV10": 25.2, "r²SCAN": 27.6, "PBEsol": 23.6, "LDA": 9.5, "HSE06": 28.1, "methods_agree_on_the_sign": "yes"}}, "lowest_of_these": {"r²SCAN+rVV10": "monoclinic", "r²SCAN": "monoclinic", "PBEsol": "monoclinic", "LDA": "monoclinic", "HSE06": "monoclinic"}, "r²SCAN+rVV10_over_the_polar_phase_in_two_other_quasi_random_arrangements_searched_once_meV_per_formula_unit": [{"monoclinic": -29.9, "antipolar": -11.2, "tetragonal": 26.1, "Pbcn": 83.2}, {"monoclinic": -29.7, "antipolar": -12.5, "tetragonal": 25.1, "Pbcn": 82.2}], "changes": {"from": "ZrO2, stress-free", "the monoclinic (P2₁/c) phase's energy over the polar phase's, in meV per formula unit": {"r²SCAN+rVV10": 4.3, "r²SCAN": 4.6, "PBEsol": 5.2, "LDA": 4.9, "HSE06": 5.0, "methods_agree_on_the_sign": "yes"}, "the antipolar orthorhombic (Pbca) phase's energy over the polar phase's, in meV per formula unit": {"r²SCAN+rVV10": 1.3, "r²SCAN": 2.5, "PBEsol": 1.3, "LDA": 0.6, "HSE06": 3.2, "methods_agree_on_the_sign": "too close to tell"}, "the tetragonal (P4₂/nmc) phase's energy over the polar phase's, in meV per formula unit": {"r²SCAN+rVV10": -1.6, "r²SCAN": -2.8, "PBEsol": -2.4, "LDA": -0.6, "HSE06": -3.6, "methods_agree_on_the_sign": "too close to tell"}, "the polar phase's gap, in eV": {"r²SCAN+rVV10": -0.2, "r²SCAN": -0.2, "PBEsol": -0.32, "LDA": -0.3, "HSE06": -0.23, "methods_agree_on_the_sign": "yes"}, "the polar phase's last filled and first empty levels, in eV": {"HSE06": [0.0, -0.23]}}, "phases": {"polar orthorhombic (Pca2₁)": {"search": "PET-MAD relaxed 51 starts, of which 51 kept this phase, and r²SCAN+rVV10 refined 2.", "r²SCAN+rVV10": {"a_b_c_A": [5.275, 5.057, 5.083], "volume_per_cation_site_A3": 33.9, "by_element": {"Sn": {"coordination": 6.4, "bond_A": 2.114, "bader_charge_e": 2.6}, "Zr": {"coordination": 6.7, "bond_A": 2.146, "bader_charge_e": 2.69}, "O": {"coordination": 3.4, "bond_A": 2.143, "bader_charge_e": -1.34}}, "mean_anion_shifts_from_fluorite_A": {"tetragonal_along_a": 0.362, "polar_along_c": 0.279, "antipolar_along_c": 0.281}, "rms_shift_from_the_pure_phase_A": 0.04}, "r²SCAN": {"a_b_c_A": [5.297, 5.068, 5.099]}, "PBEsol": {"a_b_c_A": [5.263, 5.048, 5.073]}, "LDA": {"a_b_c_A": [5.217, 5.014, 5.033]}, "gap_eV": {"r²SCAN+rVV10": 4.2, "r²SCAN": 4.2, "PBEsol": 3.55, "LDA": 3.6, "HSE06": 5.29}}, "monoclinic (P2₁/c)": {"search": "PET-MAD relaxed 51 starts, of which 51 kept this phase, and r²SCAN+rVV10 refined 2.", "r²SCAN+rVV10": {"a_b_c_A": [5.299, 5.127, 5.22], "angles_deg": [90.0, 90.0, 99.0], "volume_per_cation_site_A3": 35.03, "by_element": {"Sn": {"coordination": 6.5, "bond_A": 2.113, "bader_charge_e": 2.6}, "Zr": {"coordination": 6.7, "bond_A": 2.141, "bader_charge_e": 2.68}, "O": {"coordination": 3.4, "bond_A": 2.141, "bader_charge_e": -1.34}}}, "r²SCAN": {"a_b_c_A": [5.344, 5.153, 5.209], "angles_deg": [90.0, 90.0, 99.1]}, "PBEsol": {"a_b_c_A": [5.305, 5.128, 5.203], "angles_deg": [90.0, 90.0, 99.4]}, "LDA": {"a_b_c_A": [5.246, 5.084, 5.176], "angles_deg": [90.0, 90.0, 99.3]}, "gap_eV": {"r²SCAN+rVV10": 3.99, "r²SCAN": 3.99, "PBEsol": 3.37, "LDA": 3.41, "HSE06": 5.05}, "last_filled_and_first_empty_levels'_shifts_from_the_polar_phase_eV": {"HSE06": [0.01, -0.23]}}, "antipolar orthorhombic (Pbca)": {"search": "PET-MAD relaxed 51 starts, of which 51 kept this phase, and r²SCAN+rVV10 refined 2.", "r²SCAN+rVV10": {"a_b_c_A": [5.255, 5.03, 5.081], "volume_per_cation_site_A3": 33.58, "by_element": {"Sn": {"coordination": 6.9, "bond_A": 2.131, "bader_charge_e": 2.6}, "Zr": {"coordination": 6.8, "bond_A": 2.15, "bader_charge_e": 2.69}, "O": {"coordination": 3.5, "bond_A": 2.146, "bader_charge_e": -1.34}}}, "r²SCAN": {"a_b_c_A": [5.265, 5.043, 5.096]}, "PBEsol": {"a_b_c_A": [5.246, 5.022, 5.071]}, "LDA": {"a_b_c_A": [5.208, 4.986, 5.03]}, "gap_eV": {"r²SCAN+rVV10": 4.19, "r²SCAN": 4.16, "PBEsol": 3.58, "LDA": 3.64, "HSE06": 5.28}, "last_filled_and_first_empty_levels'_shifts_from_the_polar_phase_eV": {"HSE06": [-0.12, -0.13]}}, "tetragonal (P4₂/nmc)": {"search": "PET-MAD relaxed 51 starts, of which 51 kept this phase, and r²SCAN+rVV10 refined 3.", "r²SCAN+rVV10": {"a_b_c_A": [5.217, 5.083, 5.083], "volume_per_cation_site_A3": 33.7, "by_element": {"Sn": {"coordination": 5.4, "bond_A": 2.058, "bader_charge_e": 2.58}, "Zr": {"coordination": 6.6, "bond_A": 2.152, "bader_charge_e": 2.7}, "O": {"coordination": 3.3, "bond_A": 2.146, "bader_charge_e": -1.34}}, "rms_shift_from_the_pure_phase_A": 0.09, "share_of_Hf_and_Zr_with_eight_bonds_of_those_that_vacancies_allow": 1}, "r²SCAN": {"a_b_c_A": [5.244, 5.094, 5.094]}, "PBEsol": {"a_b_c_A": [5.192, 5.071, 5.072]}, "LDA": {"a_b_c_A": [5.122, 5.033, 5.036]}, "gap_eV": {"r²SCAN+rVV10": 4.63, "r²SCAN": 4.63, "PBEsol": 3.96, "LDA": 4.01, "HSE06": 5.71}, "last_filled_and_first_empty_levels'_shifts_from_the_polar_phase_eV": {"HSE06": [-0.18, 0.24]}}, "non-polar orthorhombic (Pbcn)": {"search": "PET-MAD relaxed 51 starts, of which 51 kept this phase, and r²SCAN+rVV10 refined 2.", "not_found": "In r²SCAN+rVV10 it relaxed to a structure nearer to the tetragonal phase. It ended 0.08 Å rms from the pure tetragonal phase, with 0 atoms over 0.7 Å from its sites, and 4% of the way to the antipolar phase. That end lies at +25.2 meV per formula unit from the polar phase."}}, "r²SCAN+rVV10_structure_of_the_polar_phase": {"cell_A": [[10.551, 0.0, 0.0], [0.0, 10.113, 0.0], [0.0, 0.0, 10.166]], "fractional_positions": {"Sn": "0.0200 0.0062 0.0053; 0.2305 0.5057 0.2559", "Zr": "0.0155 0.0085 0.4991; 0.9854 0.2406 0.2491; 0.9835 0.2407 0.7500; 0.0162 0.5091 0.9993; 0.0129 0.5075 0.5019; 0.9843 0.7406 0.2508; 0.9848 0.7437 0.7502; 0.2370 0.0084 0.2505; 0.2338 0.0083 0.7507; 0.2652 0.2442 0.0004; 0.2659 0.2403 0.5007; 0.2339 0.5089 0.7484; 0.2665 0.7401 0.0000; 0.2647 0.7412 0.4992; 0.5141 0.0095 0.9996; 0.5155 0.0076 0.4996; 0.4859 0.2435 0.2507; 0.4841 0.2422 0.7496; 0.5153 0.5097 0.9990; 0.5154 0.5077 0.4991; 0.4857 0.7410 0.2482; 0.4841 0.7417 0.7485; 0.7346 0.0081 0.2481; 0.7345 0.0092 0.7500; 0.7649 0.2421 0.9980; 0.7653 0.2408 0.4987; 0.7355 0.5078 0.2491; 0.7349 0.5094 0.7501; 0.7654 0.7440 0.0003; 0.7647 0.7418 0.4999", "O": "0.1349 0.1420 0.1255; 0.1166 0.1442 0.3757; 0.1343 0.1445 0.6266; 0.1117 0.1417 0.8775; 0.0680 0.4089 0.1805; 0.1835 0.4090 0.4330; 0.0655 0.4103 0.6806; 0.1832 0.4096 0.9281; 0.1384 0.6409 0.1274; 0.1153 0.6416 0.3760; 0.1332 0.6451 0.6258; 0.1156 0.6449 0.8763; 0.0671 0.9079 0.1815; 0.1837 0.9095 0.4296; 0.0661 0.9106 0.6790; 0.1828 0.9097 0.9313; 0.3850 0.1101 0.1263; 0.3667 0.1049 0.3762; 0.3842 0.1055 0.6261; 0.3633 0.1083 0.8760; 0.3170 0.3438 0.1819; 0.4343 0.3386 0.4317; 0.3162 0.3404 0.6804; 0.4335 0.3412 0.9302; 0.3885 0.6099 0.1221; 0.3634 0.6035 0.3703; 0.3838 0.6064 0.6225; 0.3654 0.6063 0.8731; 0.3180 0.8422 0.1792; 0.4336 0.8374 0.4306; 0.3151 0.8400 0.6800; 0.4323 0.8420 0.9279; 0.6356 0.1443 0.1250; 0.6162 0.1432 0.3749; 0.6341 0.1440 0.6249; 0.6130 0.1441 0.8752; 0.5679 0.4100 0.1794; 0.6833 0.4088 0.4289; 0.5663 0.4106 0.6799; 0.6841 0.4109 0.9291; 0.6367 0.6438 0.1252; 0.6151 0.6429 0.3749; 0.6341 0.6437 0.6248; 0.6152 0.6455 0.8750; 0.5665 0.9102 0.1789; 0.6833 0.9095 0.4290; 0.5659 0.9095 0.6791; 0.6823 0.9111 0.9305; 0.8870 0.1034 0.1202; 0.8662 0.1056 0.3727; 0.8842 0.1063 0.6231; 0.8613 0.1109 0.8718; 0.8179 0.3381 0.1802; 0.9337 0.3395 0.4295; 0.8163 0.3415 0.6783; 0.9332 0.3427 0.9295; 0.8859 0.6059 0.1258; 0.8649 0.6056 0.3763; 0.8840 0.6073 0.6264; 0.8658 0.6101 0.8760; 0.8163 0.8390 0.1818; 0.9342 0.8392 0.4310; 0.8160 0.8409 0.6799; 0.9327 0.8452 0.9309"}}, "run_times": ["one phase's search with PET-MAD, and its r²SCAN+rVV10 relaxations in our DFT code, 20 runs (96 atoms): 123 to 471 s each on 8 vCPUs (AMD EPYC, Intel Xeon).", "tighter r²SCAN+rVV10 relaxations of the phases in our DFT code, 14 runs (96 atoms): 48 to 216 s each on 8 vCPUs (AMD EPYC, Intel Xeon).", "r²SCAN+rVV10 single points in our DFT code, with a search for lower electronic states and Bader charges (96 atoms): 933 s on 16 vCPUs (AMD EPYC).", "the phases, bands and saddle relaxed again in r²SCAN, in our DFT code, with steps from PET-MAD (96 atoms): 2,476 s on 8 vCPUs (Intel Xeon).", "tighter r²SCAN relaxations of the phases in our DFT code (96 atoms): 492 s on 8 vCPUs (Intel Xeon).", "r²SCAN single points in our DFT code, with a search for lower electronic states (96 atoms): 446 s on 16 vCPUs (AMD EPYC).", "the phases, bands and saddle relaxed again in PBEsol, in our DFT code, with steps from PET-MAD (96 atoms): 1,973 s on 8 vCPUs (Intel Xeon).", "tighter PBEsol relaxations of the phases in our DFT code (96 atoms): 378 s on 8 vCPUs (Intel Xeon).", "PBEsol single points in our DFT code, with a search for lower electronic states (96 atoms): 92 s on 16 vCPUs (AMD EPYC).", "the phases, bands and saddle relaxed again in LDA, in our DFT code, with steps from PET-MAD (96 atoms): 3,518 s on 8 vCPUs (Intel Xeon).", "tighter LDA relaxations of the phases in our DFT code (96 atoms): 137 s on 8 vCPUs (AMD EPYC).", "LDA single points in our DFT code, with a search for lower electronic states (96 atoms): 107 s on 16 vCPUs (AMD EPYC).", "HSE06 single points in our DFT code, with a search for lower electronic states (96 atoms): 1,928 s on 16 vCPUs (AMD EPYC).", "r²SCAN+rVV10 single points in our DFT code, with a search for lower electronic states, 3 runs (96 atoms): 100 to 177 s each on 16 vCPUs (AMD EPYC, Intel Xeon 6975P-C).", "HSE06 single points in our DFT code, with a search for lower electronic states (96 atoms): 65 s on one H100."]}